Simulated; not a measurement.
{"formula": "C18H30Cl2O2P2PtS2", "space_group": "P-1", "property": "relaxed structure and formation energy", "method": {"name": "r²SCAN+rVV10", "program": "dft", "known_error": "On molecular and organic crystals with hydrogen in our tests, none with a Hubbard U, it put 14 formation energies 0.1 eV per atom below their measured enthalpies, and made volumes 5% too small, on average. Its competing phases and elements may have used any of our builds. Put on one zero, their energies agreed within 0.13 meV per atom in nine of ten, but about one magnetic run in fifty ended in another state."}, "notes": ["The values with spin–orbit coupling rest on a further run, with no atom moved. All the others leave it out.", "The hull is built from a list of measured and predicted phases of these elements, in the same method. Most of those were relaxed by a learned potential and then loosely by DFT, which in a few left the potential's cell as it was.", "In our tests the cohesive energies of 22 transition metals missed by 0.4 eV per atom on average, and a compound carries its elements' errors in proportion.", "The formation energy leaves out zero-point energy, which matters with so much hydrogen.", "The cohesive energy is relative to free atoms, and not to free molecules.", "An organic compound can lie far above the hull and still keep, since its bonds change only over high barriers.", "The groups are judged by their atoms' distances, and leave out bonds to metals.", "A label such as H1 counts that element's sites, in the structure's order.", "Our list of phases has no other structure of this formula, so none was compared.", "In a crystal of molecules, the gap in r²SCAN+rVV10 was typically 35 to 45% narrower than by G₀W₀ in our tests."], "structure": {"cell": {"a": 7.833, "b": 8.097, "c": 9.477, "alpha": 106.29, "beta": 97.62, "gamma": 99.58}, "sites": [["Pt", "1a", 0, 0, 0], ["H", "2i", -0.0145, 0.3645, 0.5017], ["H", "2i", 0.0713, 0.2591, 0.7332], ["H", "2i", 0.1332, 0.6838, 0.8482], ["H", "2i", 0.1462, 0.4769, 0.0323], ["H", "2i", 0.2215, 0.6383, 0.3176], ["H", "2i", 0.2719, 0.3211, 0.9581], ["H", "2i", 0.2987, 0.8785, 0.6574], ["H", "2i", 0.2379, 0.031, 0.8051], ["H", "2i", 0.3434, 0.5483, 0.4385], ["H", "2i", 0.3756, 0.5452, 0.0497], ["H", "2i", 0.4519, 0.6616, 0.33], ["H", "2i", 0.4149, 0.5765, 0.7901], ["H", "2i", 0.4487, 0.077, 0.7591], ["H", "2i", 0.4623, 0.2045, 0.1226], ["H", "2i", 0.4999, 0.2983, 0.3198], ["C", "2i", 0.0747, 0.2768, 0.5056], ["C", "2i", 0.1217, 0.2203, 0.6305], ["C", "2i", 0.1506, 0.2054, 0.3859], ["C", "2i", 0.2333, 0.1056, 0.6074], ["C", "2i", 0.2719, 0.4372, 0.0507], ["C", "2i", 0.3074, 0.4018, 0.2011], ["C", "2i", 0.3092, 0.0187, 0.7123], ["C", "2i", 0.3307, 0.5725, 0.3301], ["C", "2i", 0.4725, 0.3255, 0.2136], ["P", "2i", 0.1107, 0.2445, 0.2092], ["O", "2i", 0.0322, 0.6332, 0.7645], ["S", "2i", 0.2799, 0.067, 0.43], ["Cl", "2i", 0.2327, 0.8736, 0.0593]], "relaxed_in": "r²SCAN+rVV10", "before_relaxation": {"source": "a measured one from the Crystallography Open Database", "space_group": "P-1", "cell": {"a": 7.994, "b": 8.225, "c": 9.631, "alpha": 106.93, "beta": 98.44, "gamma": 99.67}, "sites": [["Pt", "1a", 0, 0, 0], ["H", "2i", 0.0113, 0.3597, 0.5037], ["H", "2i", 0.0955, 0.2648, 0.7176], ["H", "2i", 0.101, 0.678, 0.828], ["H", "2i", 0.1594, 0.4888, 0.0548], ["H", "2i", 0.2277, 0.6178, 0.3296], ["H", "2i", 0.2417, 0.331, 0.9751], ["H", "2i", 0.2731, 0.896, 0.6624], ["H", "2i", 0.2797, 0.0632, 0.801], ["H", "2i", 0.3486, 0.54, 0.4295], ["H", "2i", 0.3619, 0.5227, 0.0525], ["H", "2i", 0.4319, 0.6509, 0.335], ["H", "2i", 0.4365, 0.5904, 0.7911], ["H", "2i", 0.4408, 0.0534, 0.7204], ["H", "2i", 0.445, 0.2182, 0.1247], ["H", "2i", 0.4861, 0.2937, 0.3021], ["C", "2i", 0.0832, 0.2788, 0.5034], ["C", "2i", 0.1319, 0.2243, 0.6266], ["C", "2i", 0.1496, 0.2038, 0.3835], ["C", "2i", 0.2361, 0.108, 0.6024], ["C", "2i", 0.2625, 0.4392, 0.0586], ["C", "2i", 0.3012, 0.4001, 0.2052], ["C", "2i", 0.3141, 0.0228, 0.7054], ["C", "2i", 0.3299, 0.5672, 0.3366], ["C", "2i", 0.4637, 0.3235, 0.2107], ["P", "2i", 0.1092, 0.2425, 0.209], ["O", "2i", 0.0302, 0.6377, 0.7628], ["S", "2i", 0.273, 0.0633, 0.4238], ["Cl", "2i", 0.2328, 0.8823, 0.0557]]}}, "values": {"formation_energy_eV_per_atom": -0.253, "energy_above_hull_meV_per_atom": 104, "cohesive_energy_eV_per_atom": 4.4, "band_gap_eV": 3.01, "gap_is_direct": false, "least_direct_gap_eV": 3.08, "density_g_per_cm3": 1.99, "volume_Å3_per_atom": 9.8, "magnetic_order": "none", "formation_energy_with_spin_orbit_eV_per_atom": -0.252, "band_gap_with_spin_orbit_eV": 3.04, "least_direct_gap_with_spin_orbit_eV": 3.11, "covalent_groups_of_non_metals_per_formula_unit": {"C9H15OPS": 2}, "dimensions_of_bonding": 0, "is_polar": false, "nearest_neighbours_Å": {"H–O": 0.98, "H–C": 1.08, "C–C": 1.37, "P–O": 1.61, "C–S": 1.72, "H–Cl": 2.11, "Pt–Cl": 2.32}, "neighbours": {"Pt": "2 Cl at 2.32 Å and 2 P at 2.32 Å [PtCl₂P₂ square]", "H1, H2, H4, H5, H6, H7, H8, H9, H10, H11, H12, H13, H14 and H15": "1 C at 1.08 to 1.10 Å", "H3": "1 O at 0.98 Å, facing 1 Cl at 2.11 Å (O–H···Cl 146°)", "C1 and C2": "1 H at 1.08 Å and 2 C at 1.37 to 1.41 Å (C–C–C 113°)", "C3": "1 C at 1.38 Å, 1 S at 1.73 Å and 1 P at 1.79 Å", "C4": "2 C at 1.37 and 1.49 Å (128° apart) and 1 S at 1.72 Å", "C5, C7, C8 and C9": "3 H at 1.09 to 1.10 Å and 1 C at 1.49 to 1.53 Å", "C6": "3 C at 1.53 Å and 1 P at 1.85 Å", "P": "1 O at 1.61 Å, 2 C at 1.79 and 1.85 Å and 1 Pt at 2.32 Å", "O": "1 H at 0.98 Å and 1 P at 1.61 Å", "S": "2 C at 1.72 and 1.73 Å (93° apart)", "Cl": "1 H at 2.11 Å (bonded to another atom) and 1 Pt at 2.32 Å"}, "lowest_mixture_of_other_formulas": [{"formula": "C4H12PCl", "space_group": "P6_3mc", "share_of_atoms": 0.505, "formation_energy_eV_per_atom": -0.318, "structure_is_by_analogy": true}, {"formula": "CH4", "space_group": "I-43m", "share_of_atoms": 0.184, "formation_energy_eV_per_atom": -0.258, "structure_is_from": "the Materials Project"}, {"formula": "C", "share_of_atoms": 0.167}, {"formula": "H3PO4", "space_group": "P2_1/c", "share_of_atoms": 0.056, "formation_energy_eV_per_atom": -1.641, "structure_is_from": "the Materials Project"}, {"formula": "PtS2", "space_group": "P-3m1", "share_of_atoms": 0.053, "formation_energy_eV_per_atom": -0.444, "structure_is_from": "the Materials Project"}, {"formula": "(H3O)Cl", "space_group": "R3m", "share_of_atoms": 0.035, "formation_energy_eV_per_atom": -0.969, "structure_is_from": "the Materials Project"}], "energy_above_that_mixture_meV_per_atom": 104}, "measured": ["The calculation began from the structure of COD 7036352 (Chang et al., Dalton transactions, 2015, doi:10.1039/c5dt02611c)."], "notes_on_the_results": {"notes": ["DFT reaches this structure both by itself and after a learned potential has taken the relaxation's first steps. No distortion of lower symmetry was looked for, except any that an order of spins or orbitals brings, so the crystal may be unstable against one.", "The strongest bonds, judged by their lengths, form separate PtH₃₀C₁₈P₂O₂S₂Cl₂ groups, and the shortest contact between those is H–H at 2.18 Å. Between atoms other than H it is C–O at 3.32 Å.", "The formation energy is relative to fcc Pt, H₂ molecules, graphite, black P (measured enthalpies usually start from red P or else from white P, which lies higher), O₂ molecules, orthorhombic S₈ and Cl₂ molecules.", "No moments survive from a start with parallel spins.", "The band gap is indirect, from the zone-boundary point k = (0, 0.5, −0.5) to Γ. The least direct gap lies at a point near k = (0.26, 0.19, −0.38). Here k is in the reciprocal axes of the conventional cell."]}, "run_times": {"relaxation_and_ground_state": ["The learned potential PET-MAD, first guess at the structure, which DFT may not use (57 atoms): 24 s on 4 vCPUs (Intel Xeon).", "r²SCAN+rVV10 single point, 3 runs (57 atoms): from 6 s (12 k-points) to 10 s (18 k-points, spin-polarised) on 16 vCPUs (AMD EPYC), summing to 23 s.", "r²SCAN+rVV10 relaxation, 4 runs (57 atoms): from 10 s (18 k-points, 2 steps) to 42 s (18 k-points, 13 steps) on 16 vCPUs, summing to 90 s.", "r²SCAN+rVV10 single point with band energies, 3 runs (57 atoms, 18 k-points): from 12 s (bands at 30 k-points) to 25 s (bands at 107 k-points) on 16 vCPUs (AMD EPYC), summing to 52 s.", "r²SCAN+rVV10+SOC single point with band energies (57 atoms, 12 k-points, bands at 13 k-points): 20 s on 16 vCPUs (AMD EPYC).", "Together these used 51 vCPU-minutes."]}}